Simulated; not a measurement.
{"formula": "Ba2MgPtAu", "space_group": "P4/nmm", "property": "Bader charges", "method": {"name": "r²SCAN, with Bader's analysis of the density", "program": "our DFT code", "known_error": "In our tests on over 100 crystals, our DFT code's and VASP's mean charges of an element differed by 0.01 e in the median, and by about 0.3 e at most, in perchlorates, where our DFT code's match a calculation with all the electrons."}, "notes": ["A Bader charge is not an oxidation state: in a salt it's usually smaller, and in an alloy it also counts how the atoms share the space.", "Our own script averages the atoms' charges, and gives any maximum of the density on a bond between two like atoms of a non-metal or metalloid to those atoms.", "Electrons between the atoms, as in an electride, count as an atom's unless the density has a maximum there.", "The values leave out spin–orbit coupling."], "values": {"mean_charges_e": {"Ba": 1.23, "Mg": 1.42, "Pt": -1.51, "Au": -2.36}, "mean_basin_volumes_Å3": {"Ba": 30.6, "Mg": 8.2, "Pt": 41.0, "Au": 48.8}}, "structure": {"origin_choice": 2, "cell": {"a": 4.508, "c": 15.67}, "sites": [["Ba", "2c", 0.25, 0.25, 0.1973], ["Ba", "2c", 0.25, 0.25, 0.5955], ["Mg", "2a", 0.75, 0.25, 0], ["Pt", "2c", 0.25, 0.25, 0.3913], ["Au", "2c", 0.25, 0.25, 0.8974]], "relaxed_in": "r²SCAN", "starting_structure": "a calculated one from the Alexandria database"}, "ground_state": {"method": "r²SCAN", "program": "our DFT code", "energy_above_hull_meV_per_atom": 57, "magnetic_order": "none"}, "run_times": {"this_property": ["Our DFT code, r²SCAN single point with Bader charges (10 atoms, 288 k-points): 62 s on 4 vCPUs (Intel Xeon)."]}}